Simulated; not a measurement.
{"formula": "CsInCl2", "space_group": "C2/m", "property": "electric field gradients and quadrupole couplings", "method": {"name": "r²SCAN+rVV10", "program": "dft", "known_error": "In our tests on 74 crystals, 83 quadrupole couplings of various elements lay typically 10% from the measured ones, and within 25% four times in five, though small ones can be far off."}, "notes": ["The gradients are for atoms at rest. Vzz is the tensor's principal value of largest size. A coupling is the size of eQVzz/h, for the isotope's tabulated quadrupole moment Q (Stone, IAEA, INDC(NDS)-0833, 2021). A site's number counts its element's sites in the structure's order.", "Spin–orbit coupling is left out, which can move the gradients at and beside In. In our tests it moved some heavy elements' by next to nothing, and Bi's in Bi₂Se₃ by over half.", "The remaining notes are on the crystal's structure and ground state.", "The gap of a halide in r²SCAN+rVV10 is typically 25 to 35% too narrow, by our tests."], "values": {"sites": {"Cs": {"Vzz_1e21_V_per_m2": 3.09, "asymmetry": 0.05, "isotope": "133Cs", "quadrupole_coupling_size_MHz": 0.257, "highest_NQR_line_MHz": 0.055}, "In": {"Vzz_1e21_V_per_m2": -12.0, "asymmetry": 0.41, "isotope": "115In", "quadrupole_coupling_size_MHz": 223, "highest_NQR_line_MHz": 36.7}, "Cl1": {"Vzz_1e21_V_per_m2": -4.22, "asymmetry": 0.34, "Vzz_axis": "along c", "isotope": "35Cl", "quadrupole_coupling_size_MHz": 8.34, "highest_NQR_line_MHz": 4.25}, "Cl2": {"Vzz_1e21_V_per_m2": 6.3, "asymmetry": 0.01, "Vzz_axis": "along c (towards a neighbouring In)", "isotope": "35Cl", "quadrupole_coupling_size_MHz": 12.4, "highest_NQR_line_MHz": 6.22}}}, "structure": {"cell": {"a": 15.071, "b": 6.263, "c": 6.882, "beta": 119.35}, "sites": [["Cs", "4i", 0.1096, 0, 0.3799], ["In", "4i", 0.3725, 0, 0.1551], ["Cl", "4i", 0.1563, 0, 0.9283], ["Cl", "4i", 0.3618, 0, 0.7568]], "relaxed_in": "r²SCAN+rVV10", "starting_structure": "a calculated one from the Alexandria database"}, "ground_state": {"method": "r²SCAN+rVV10", "program": "dft", "energy_above_hull_meV_per_atom": 86, "magnetic_order": "none"}, "notes_on_the_results": {"notes": ["By Löwdin's projections, Cl1's p orbital along the axis of Vzz holds 1.86 electrons, and the two across it 1.79 each on average; Cl2's p orbital along the axis of Vzz holds 1.74 electrons, and the two across it 1.85 each on average. These counts move charge from anions to cations, so they compare only between sites with like neighbours, and to about 0.03 electron. In our tests an imbalance of under 0.2 electron followed the gradient poorly."]}, "run_times": {"this_property": ["r²SCAN+rVV10 single point with electric field gradients (8 atoms, 128 k-points): 13 s on 4 vCPUs (AMD EPYC).", "r²SCAN+rVV10 single point (8 atoms, 128 k-points): 36 s on 4 vCPUs (Intel Xeon).", "Together these used 3.3 vCPU-minutes."]}}